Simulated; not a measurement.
{"formula": "Tl3AsO4", "space_group": "P6_3", "property": "spin–orbit splittings at the band edges", "method": {"name": "r²SCAN with spin–orbit coupling", "program": "dft", "known_error": "In our tests on 11 semiconductors with no atom heavier than tellurium, r²SCAN's split-off energies were typically 5% under the measured ones (in Carrier and Wei, arXiv:cond-mat/0403409), while its gaps are usually too narrow, and its spin splittings have had only one test against measurement (Sakano et al., arXiv:1205.3005)."}, "notes": ["The bands, and so the gap, were made self-consistent with spin–orbit coupling, with no atom moved.", "Coordinates of k are in the reciprocal axes of the conventional cell.", "The remaining notes are on the crystal's structure and ground state.", "The gap in r²SCAN is typically 20 to 30% too narrow, by our tests."], "structure": {"cell": {"a": 8.737, "c": 5.206}, "sites": [["Tl", "6c", 0.089, 0.3623, 0], ["As", "2b", "1/3", "2/3", 0.4849], ["O", "2b", "1/3", "2/3", 0.1552], ["O", "6c", 0.1249, 0.5253, 0.5853]], "relaxed_in": "r²SCAN", "starting_structure": "a calculated one from the Materials Project"}, "values": {"r²SCAN_gap_without_the_coupling_eV": 2.88, "r²SCAN_gap_with_the_coupling_eV": 2.8, "valence_top_at": "near k = (0.29, 0.08, 0)", "conduction_bottom_at": "Γ", "valence_spin_splitting_meV": 14, "conduction_spin_splitting_meV": 0, "conduction_spin_splitting_coefficient_α_eV_Å": 0.09}, "ground_state": {"method": "r²SCAN", "program": "dft", "energy_above_hull_meV_per_atom": 0, "magnetic_order": "none"}, "notes_on_the_results": {"notes": ["Without the coupling, neither edge is a threefold level that lies clear of the other bands, so no split-off energy is given.", "Spins at the valence edge: the band's two branches lie 14 meV apart. The edge lies 0.151 Å⁻¹ from M, where time reversal makes them meet, and 40 meV higher than the band there. That is more than the splitting, so the edge has been moved by something else, and no linear coefficient describes it. Close to M the band's branches part by 2αk, with α of 0.16 eV Å roughly along [2 1 0] and next to nothing across it, which doesn't count as the edge's.", "Spins at the conduction edge: the band's two branches lie within 1 meV of each other. Near Γ they part by 2αk, with a linear coefficient α of 0.09 eV Å in every direction. The spins mix Rashba's pattern with a radial one. Their component along any one axis makes up at most 35% of their squared length, with each direction of k weighted by its splitting squared. Rashba's pattern makes up 68% of the spins' squared length, with the same weights."]}, "run_times": {"this_property": ["r²SCAN+SOC single point with band energies (16 atoms, 45 k-points, with a search for the band edges over many further k-points): 44 s on 16 vCPUs (AMD EPYC)."]}}